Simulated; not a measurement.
{"title": "Sc in place of Al, by its depth in AlN(000-1)-2×2 with Al adatoms", "sort": "surface segregation", "process": "epitaxy on AlN from the vapour, or its doping, pretreatment or contamination", "equation": "Sc (deep) + Al (shallow) → Sc (shallow) + Al (deep)", "surface": "AlN(000-1)-2×2 with Al adatoms: the face that ends in N, with one adatom over a hollow and one rest atom in each 2×2 unit. It is clean.", "series": [{"series": "surface segregation, as the dopant changes (its sublattice: cation sites; crystal: AlN; face: (000-1)-2×2 with metal adatoms; cover: none)", "what_changes": "the dopant", "here": "Sc"}, {"series": "surface segregation, as the crystal changes (dopant: Sc; its sublattice: cation sites; face: (000-1)-2×2 with metal adatoms; cover: none)", "what_changes": "the crystal", "here": "AlN"}, {"series": "surface segregation, as the face changes (dopant: Sc; its sublattice: cation sites; crystal: AlN; cover: none)", "what_changes": "the face", "here": "(000-1)-2×2 with metal adatoms"}], "method": {"slab": "The slab has 10 atomic layers, and was built at the bulk's r²SCAN+rVV10 lattice constants. Its lowest two layers are held, as is the underside's ending of H on three dangling bonds in four and NH₃ on the fourth. The top's reconstruction and cover were chosen, and weren't tested against others. The dopant was relaxed from the lattice's sites. No other form, such as an interstitial, was searched for. For this record DFT relaxed all but the 45 held atoms of the slab's 144 (Al₆₂ScN₆₃H₁₈), in a periodic cell of 10.75 by 10.75 Å at 120° (1.00 nm²) that is 27.5 Å high.", "dft": "Plane-wave PAW DFT in our DFT code, with a cutoff of 510 eV (around which the plane waves fade out), a 2×2 mesh of k-points shifted from Γ by 0.5 and 0.5 of a step, Gaussian smearing of 0.02 eV and a dipole correction. Structures were converged on r²SCAN+rVV10's own forces, to 0.03 eV/Å unless a doubt says otherwise, by our optimiser, in which a learned potential only chooses the next point. Each energy is then a single point with a search for lower electronic states, magnetic ones included. The values in HSE06-D3(BJ), rev-vdW-DF2, RPBE and ωB97M-V are such single points on r²SCAN+rVV10's structures, and not those methods' own minima or saddles. RPBE has no dispersion term, so can put a state that dispersion binds, as it does a large adsorbed molecule, far too high.", "search": "Each slab was relaxed by DFT from the built lattice, with no search for rebuilt forms, so a lower form may exist."}, "known_errors": ["This sort of step missed our check against measurements. Against 6 measured segregation enthalpies on Si(001) and Ge(001), r²SCAN+rVV10 was off by 0.29 eV on average (53% of their mean size), and too low in 4. On the same structures the error was 0.30 eV (53%) in HSE06-D3(BJ), 0.26 eV (47%) in rev-vdW-DF2, 0.28 eV (51%) in RPBE. Of 9 differences over 0.3 eV between those cases, r²SCAN+rVV10 had the right sign in 8, and was off by 0.39 eV (72%) on average. The references are all one laboratory's, from growth that may not have reached equilibrium, and no compound was checked.", "On our structures, mostly of non-metals, VASP's single points repeated 133 of r²SCAN+rVV10's barriers to 0.008 eV on average (1% of their mean size), and 159 reaction energies to 0.012 eV (1%). A finer k-mesh moved such values by under 0.01 eV on average (under 1%), and by 0.17 eV at most.", "Segregation energies can depend more on the k-mesh than that average, where the dopant gives a carrier. A dopant can also give its carrier to the surface's own states, and its energy then needn't have levelled off by the deep reference's layer.", "Energies are electronic ones, extrapolated to no smearing, with no zero-point, thermal or entropy terms and no spin–orbit coupling. They hold for this slab and coverage, and the slab's size wasn't varied for this case."], "values": [{"quantity": "segregation energy to an adatom's place", "definition": "The neutral slab's energy with the Sc atom there, less that with it in the sixth atomic layer, so it's negative where the shallower site is favoured. There is one Sc atom to 100 Å² of the face, so neither state is the dilute bulk's. Where a layer has several such sites, the lowest counts.", "eV": {"r²SCAN+rVV10": -1.87, "HSE06-D3(BJ)": -1.72, "rev-vdW-DF2": -1.85, "RPBE": -1.99, "ωB97M-V": -1.84}, "agreement": "The slab's 4 methods with dispersion agree on the sign, and span 0.15 eV, or 8% of r²SCAN+rVV10's value. RPBE, without dispersion, has the same sign as r²SCAN+rVV10."}, {"quantity": "segregation energy to the second atomic layer", "definition": "As for the value before, at this site.", "eV": {"r²SCAN+rVV10": -1.41, "HSE06-D3(BJ)": -1.4, "rev-vdW-DF2": -1.31, "RPBE": -1.34, "ωB97M-V": -1.5}, "agreement": "The slab's 4 methods with dispersion agree on the sign, and span 0.19 eV, or 13% of r²SCAN+rVV10's value. RPBE, without dispersion, has the same sign as r²SCAN+rVV10."}, {"quantity": "segregation energy to the fourth atomic layer", "definition": "As for the value before, at this site.", "eV": {"r²SCAN+rVV10": -0.01, "HSE06-D3(BJ)": 0.01, "rev-vdW-DF2": -0.02, "RPBE": -0.03, "ωB97M-V": -0.01}, "agreement": "The slab's 4 methods with dispersion lie on both sides of zero, and span 0.03 eV."}], "states": {"about": "All of these are r²SCAN+rVV10's, unless a key names another method. An atom's number is its place in the cell, and a bonded neighbour is any atom within about 1.3 times the sum of the covalent radii, which at a saddle can be a mere contact. A slab's gap and edges are those of the whole thin slab at its k-points, surface states and underside included, so they aren't the material's own. Those points omit Γ, so they can overstate even the slab's gap, and serve only to compare states. The dipole is the whole cell's, and is positive where its positive end is on top.", "each": [{"state": "Sc in an adatom's place", "formula": "Al₆₂ScN₆₃H₁₈", "forms_relaxed_by_dft": 1, "bonded_neighbours_Å": {"Sc143": "N10 2.04, N8 2.04, N5 2.04"}, "bader_charges_e": {"Sc143": 1.81}, "gap_eV": {"r²SCAN+rVV10": 1.41, "HSE06-D3(BJ)": 2.01}, "band_edges_from_the_vacuum_eV": {"r²SCAN+rVV10": {"highest_filled": -3.42, "lowest_empty": -2.0}, "HSE06-D3(BJ)": {"highest_filled": -3.74, "lowest_empty": -1.73}}, "dipole_e_Å": 1.5, "positions_Å": "N5 1.84 3.19 18.95; N8 4.39 4.66 18.95; N10 1.84 6.13 18.95; Sc143 2.69 4.66 20.08"}, {"state": "Sc in the second atomic layer", "formula": "Al₆₂ScN₆₃H₁₈", "forms_relaxed_by_dft": 2, "bonded_neighbours_Å": {"Sc15": "N5 2.10, N1 2.10, N3 2.10, N27 2.17"}, "bader_charges_e": {"Sc15": 1.98}, "gap_eV": {"r²SCAN+rVV10": 1.47, "HSE06-D3(BJ)": 2.07}, "band_edges_from_the_vacuum_eV": {"r²SCAN+rVV10": {"highest_filled": -3.99, "lowest_empty": -2.52}, "HSE06-D3(BJ)": {"highest_filled": -4.31, "lowest_empty": -2.24}}, "dipole_e_Å": 1.18, "positions_Å": "N1 1.93 -0.24 19.02; N3 -1.17 1.55 19.02; N5 1.93 3.34 19.02; Sc15 0.90 1.55 18.65; N27 0.90 1.55 16.48"}, {"state": "Sc in the fourth atomic layer", "formula": "Al₆₂ScN₆₃H₁₈", "forms_relaxed_by_dft": 2, "bonded_neighbours_Å": {"Sc41": "N30 2.03, N31 2.03, N53 2.05, N27 2.08"}, "bader_charges_e": {"Sc41": 1.88}, "gap_eV": {"r²SCAN+rVV10": 1.55, "HSE06-D3(BJ)": 2.16}, "band_edges_from_the_vacuum_eV": {"r²SCAN+rVV10": {"highest_filled": -4.17, "lowest_empty": -2.61}, "HSE06-D3(BJ)": {"highest_filled": -4.5, "lowest_empty": -2.34}}, "dipole_e_Å": 1.08, "positions_Å": "N27 0.80 1.39 16.62; N30 3.73 3.10 16.37; N31 0.82 4.78 16.37; Sc41 1.77 3.06 15.83; N53 1.79 3.10 13.78"}, {"state": "Sc in the sixth atomic layer", "formula": "Al₆₂ScN₆₃H₁₈", "forms_relaxed_by_dft": 2, "bonded_neighbours_Å": {"Sc66": "N52 2.04, N78 2.05, N56 2.05, N53 2.05"}, "bader_charges_e": {"Sc66": 1.89}, "gap_eV": {"r²SCAN+rVV10": 1.52, "HSE06-D3(BJ)": 2.12}, "band_edges_from_the_vacuum_eV": {"r²SCAN+rVV10": {"highest_filled": -4.12, "lowest_empty": -2.61}, "HSE06-D3(BJ)": {"highest_filled": -4.45, "lowest_empty": -2.33}}, "dipole_e_Å": 1.11, "positions_Å": "N52 4.56 1.42 13.92; N53 1.61 3.09 13.95; N56 4.58 4.80 13.95; Sc66 3.58 3.11 13.35; N78 3.59 3.10 11.30"}]}, "run_times": ["r²SCAN+rVV10 relaxation in our DFT code, with the learned potential PET-MAD choosing the steps, 7 runs (144 atoms): 85 to 328 s each on 16 vCPUs (AMD EPYC, Intel Xeon).", "r²SCAN+rVV10 single point in our DFT code, with a search for lower electronic states, 7 runs (144 atoms): 159 to 341 s each on 16 vCPUs (AMD EPYC, Intel Xeon).", "rev-vdW-DF2 single point in our DFT code, with a search for lower electronic states, 4 runs (144 atoms): 102 to 219 s each on 16 vCPUs (AMD EPYC 9755, Intel Xeon, Intel Xeon Platinum 8488C).", "RPBE single point in our DFT code, with a search for lower electronic states, 4 runs (144 atoms): 53 to 185 s each on 16 vCPUs (AMD EPYC, Intel Xeon).", "HSE06-D3(BJ) single point in our DFT code, with a search for lower electronic states, 4 runs (144 atoms): 299 to 863 s each on 16 vCPUs (AMD EPYC, Intel Xeon).", "ωB97M-V single point in our DFT code, with a search for lower electronic states, 4 runs (144 atoms): 1,733 to 2,943 s each on 16 vCPUs (AMD EPYC, AMD EPYC 9755)."]}